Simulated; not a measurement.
{"formula": "Mg2NiIr3Si4", "space_group": "P-4m2", "property": "relaxed structure and formation energy", "method": {"name": "r²SCAN", "program": "dft", "known_error": "On alloys and other crystals with few anions or none in our tests, it missed measured formation enthalpies by 0.05 eV per atom and volumes by 1.5% on average. Its competing phases and elements may have used any of our builds. Put on one zero, their energies agreed within 0.13 meV per atom in nine of ten, but about one magnetic run in fifty ended in another state."}, "notes": ["A learned potential took the relaxation's first steps, and DFT finished it. No distortion of lower symmetry was looked for, except any that an order of spins or orbitals brings, so the crystal may be unstable against one.", "The values with spin–orbit coupling rest on a further run, with no atom moved. All the others leave it out.", "The hull is built from a list of measured and predicted phases of these elements, in the same method. Most of those were relaxed by a learned potential and then loosely by DFT, which in a few left the potential's cell as it was.", "In our tests the cohesive energies of 22 transition metals missed by 0.4 eV per atom on average, and a compound carries its elements' errors in proportion.", "The states at the Fermi level are averaged over about 0.1 eV.", "A label such as Ir1 counts that element's sites, in the structure's order.", "Our list of phases has no other structure of this formula, so none was compared."], "structure": {"cell": {"a": 3.813, "c": 10.405}, "sites": [["Mg", "2g", 0, 0.5, 0.2417], ["Ni", "1a", 0, 0, 0], ["Ir", "1b", 0.5, 0.5, 0], ["Ir", "2g", 0, 0.5, 0.6398], ["Si", "1c", 0.5, 0.5, 0.5], ["Si", "1d", 0, 0, 0.5], ["Si", "2g", 0, 0.5, 0.8683]], "relaxed_in": "r²SCAN", "before_relaxation": {"source": "a calculated one from the Alexandria database", "space_group": "P-4m2", "cell": {"a": 3.85, "c": 10.459}, "sites": [["Mg", "2g", 0, 0.5, 0.2427], ["Ni", "1a", 0, 0, 0], ["Ir", "1b", 0.5, 0.5, 0], ["Ir", "2g", 0, 0.5, 0.6395], ["Si", "1c", 0.5, 0.5, 0.5], ["Si", "1d", 0, 0, 0.5], ["Si", "2g", 0, 0.5, 0.8686]]}}, "values": {"formation_energy_eV_per_atom": -0.655, "energy_above_hull_meV_per_atom": 54, "cohesive_energy_eV_per_atom": 5.47, "band_gap_eV": 0.0, "states_at_fermi_level_per_eV_per_atom": 0.37, "unenhanced_sommerfeld_coefficient_mJ_per_K2_per_mol_of_atoms": 0.88, "density_g_per_cm3": 8.74, "volume_Å3_per_atom": 15.13, "magnetic_order": "none", "formation_energy_with_spin_orbit_eV_per_atom": -0.646, "band_gap_with_spin_orbit_eV": 0.0, "states_at_fermi_level_with_spin_orbit_per_eV_per_atom": 0.38, "dimensions_of_bonding": 3, "is_polar": false, "nearest_neighbours_Å": {"Ir–Si": 2.35, "Ni–Si": 2.35, "Mg–Si": 2.93}, "neighbours": {"Mg": "8 Si (4 at 2.93 and 4 at 3.30 Å), 6 Ir (4 at 2.97 and 2 at 3.16 Å) and 2 Ni at 3.16 Å [1 more Si at 3.88 Å]", "Ni": "4 Si at 2.35 Å, 4 Ir at 2.70 Å and 4 Mg at 3.16 Å", "Ir1": "4 Si at 2.35 Å, 4 Ni at 2.70 Å and 4 Mg at 3.16 Å", "Ir2": "5 Si (1 at 2.38 and 4 at 2.40 Å) and 4 Mg at 2.97 Å", "Si1 and Si2": "4 Ir at 2.40 Å, 4 Si at 2.70 Å and 4 Mg at 3.30 Å", "Si3": "2 Ni at 2.35 Å, 3 Ir (2 at 2.35 and 1 at 2.38 Å) and 4 Mg at 2.93 Å"}, "shortest_distances_of_other_pairs_Å": {"Mg–Mg": 3.81, "Ni–Ni": 3.81, "Ir–Ir": 3.81}, "lowest_mixture_of_other_formulas": [{"formula": "MgIrSi", "space_group": "Pnma", "share_of_atoms": 0.6, "formation_energy_eV_per_atom": -0.757, "structure_is_from": "OQMD"}, {"formula": "NiIrSi2", "space_group": "Pmn2_1", "share_of_atoms": 0.4, "formation_energy_eV_per_atom": -0.638, "structure_is_from": "our own calculations"}], "energy_above_that_mixture_meV_per_atom": 54}, "notes_on_the_results": {"notes": ["The formation energy is relative to hcp Mg, ferromagnetic fcc Ni, fcc Ir and diamond Si.", "The relaxed crystal is itself among the listed phases, one from Alexandria.", "No lower state came from starting with parallel or opposed spins."]}, "run_times": {"relaxation_and_ground_state": ["The learned potential PET-OMat, first guess at the structure, which DFT may not use (10 atoms): 8 s on 4 vCPUs (Intel Xeon).", "r²SCAN single point, 9 runs: from 8 s (10 atoms, 256 k-points, light settings) to 44 s (20 atoms, 100 k-points, spin-polarised, light settings) on 4 vCPUs (AMD EPYC), summing to 3.3 min.", "r²SCAN single point (20 atoms, 128 k-points, spin-polarised, light settings): 20 s on 16 vCPUs (AMD EPYC).", "r²SCAN relaxation (10 atoms, 256 k-points, 5 steps): 26 s on 4 vCPUs (AMD EPYC).", "r²SCAN single point with band energies (10 atoms, 300 k-points, bands at 156 k-points): 11 s on 16 vCPUs (AMD EPYC).", "r²SCAN single point with density of states (10 atoms, 128 k-points, 1,024-point k-mesh for the density of states): 27 s on 4 vCPUs (AMD EPYC).", "r²SCAN+SOC single point with density of states (10 atoms, 128 k-points, 1,024-point k-mesh for the density of states): 21 s on 16 vCPUs (AMD EPYC).", "Together these used 31 vCPU-minutes."]}}